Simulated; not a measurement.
{"formula": "Cu2Se3S", "space_group": "Pm", "property": "electric field gradients and quadrupole couplings", "method": {"name": "r²SCAN", "program": "dft", "known_error": "In our tests on 74 crystals, 83 quadrupole couplings of various elements lay typically 10% from the measured ones, and within 25% four times in five, though small ones can be far off."}, "notes": ["The gradients are for atoms at rest. Vzz is the tensor's principal value of largest size. A coupling is the size of eQVzz/h, for the isotope's tabulated quadrupole moment Q (Stone, IAEA, INDC(NDS)-0833, 2021). A site's number counts its element's sites in the structure's order."], "caution": "Some of these results are doubtful; see the notes after them.", "values": {"sites": {"Cu1": {"Vzz_1e21_V_per_m2": -1.05, "asymmetry": 0.3, "Vzz_axis": "at 51° to its shortest bond (to S)", "isotope": "63Cu", "quadrupole_coupling_size_MHz": 5.58, "highest_NQR_line_MHz": 2.83}, "Cu2": {"Vzz_1e21_V_per_m2": -1.25, "asymmetry": 0.35, "Vzz_axis": "at 67° to its shortest bond (to S)", "isotope": "63Cu", "quadrupole_coupling_size_MHz": 6.62, "highest_NQR_line_MHz": 3.38}, "Se1": {"Vzz_1e21_V_per_m2": 38.5, "asymmetry": 0.13}, "Se2": {"Vzz_1e21_V_per_m2": 37.8, "asymmetry": 0.19}, "Se3": {"Vzz_1e21_V_per_m2": 42.3, "asymmetry": 0.17}, "S": {"Vzz_1e21_V_per_m2": 17.2, "asymmetry": 0.1, "isotope": "33S", "quadrupole_coupling_size_MHz": 28.9, "highest_NQR_line_MHz": 14.5}}}, "structure": {"cell": {"a": 4.94, "b": 3.724, "c": 6.126, "beta": 89.94}, "sites": [["Cu", "1a", 0, 0, 0], ["Cu", "1b", 0.4728, 0.5, 0.4776], ["Se", "1a", 0.1667, 0, 0.6044], ["Se", "1a", 0.7932, 0, 0.3736], ["Se", "1b", 0.6597, 0.5, 0.8827], ["S", "1b", 0.3018, 0.5, 0.097]], "relaxed_in": "r²SCAN", "starting_structure": "a calculated one from the Open Quantum Materials Database"}, "ground_state": {"method": "r²SCAN", "program": "dft", "energy_above_hull_meV_per_atom": 34, "magnetic_order": "none"}, "notes_on_the_results": {"notes": ["At Cu1, a coarser mesh of k-points changes the gradient by 11%.", "At Cu2, a coarser mesh of k-points changes the gradient by 8%.", "By Löwdin's projections, Cu1's d orbitals hold 9.66 electrons, and dxy + dx²−y² − (dxz + dyz)/2 − dz² is −0.03, with z along the axis of Vzz; Cu2's d orbitals hold 9.66 electrons, and dxy + dx²−y² − (dxz + dyz)/2 − dz² is −0.01, with z along the axis of Vzz. These counts move charge from anions to cations, so they compare only between sites with like neighbours, and to about 0.03 electron. A positive imbalance makes Vzz more positive, but uneven p orbitals, which aren't counted, often outweigh it.", "At Se1, Se2, Se3 and S, a coarser mesh of k-points may change the gradient by up to a quarter, or by 0.04 × 10²¹ V/m² where it is small."]}, "run_times": {"this_property": ["r²SCAN single point with electric field gradients, 2 runs (6 atoms): 25 s (1,664 k-points) and 44 s (3,456 k-points) on 16 vCPUs (AMD EPYC).", "r²SCAN single point (6 atoms, 720 k-points): 54 s on 4 vCPUs (AMD EPYC).", "Together these used 22 vCPU-minutes."]}}